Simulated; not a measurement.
{"formula": "Ba3Y2O6", "space_group": "I4/mmm", "property": "point defect", "of": {"defect": "Mg on Y's site"}, "method": {"name": "r²SCAN supercell at one k-point, searched from several starting structures in PBEsol, corrected for its size, and set against HSE06's band edges", "program": "VASP 6.6.1, with our DFT code for the band edges and the permittivity, and pydefect 0.10.1 for the correction", "known_error": "Twenty-four acceptors' levels were 0.26 eV from measured ones on average, and mostly too deep, and localised holes were up to 0.8 eV too deep; formation energies were 0.5 eV off for Schottky and Frenkel pairs, nearly all in halides, and a like calculation of neutral oxygen vacancies was 0.8 eV off."}, "notes": ["Charges from +3 to −1 were calculated, in a supercell of 55 atoms whose images lie 9.8 Å apart. There, at one mean-value k-point, away from Γ, VASP relaxed 16 defect structures with PBEsol, and then, with r²SCAN, the best at each charge that the defect held. A relaxation stops, often at its first step in the second functional, once it is predicted to gain under 4 meV more in the first or 8 meV in the second, and that gain is counted. One that runs out of steps may have up to 50 meV left. The size correction (after Kumagai and Oba) uses a static permittivity of 21 to 59 by axis.", "The remaining notes are on the crystal's structure and ground state.", "The gap in r²SCAN is typically 20 to 30% too narrow, by our tests."], "caution": "Some of these results are doubtful; see the notes after them.", "structure": {"cell": {"a": 4.374, "c": 21.475}, "sites": [["Ba", "2a", 0, 0, 0], ["Ba", "4e", 0, 0, 0.1828], ["Y", "4e", 0, 0, 0.3987], ["O", "4e", 0, 0, 0.3001], ["O", "8g", 0, 0.5, 0.0826]], "relaxed_in": "r²SCAN", "starting_structure": "a calculated one from the Materials Project"}, "values": {"host_band_gap_eV": 3.99, "stable_charges": [1, 0, -1], "transition_levels": [{"charges": "+1/0", "above_valence_band_eV": null, "below_conduction_band_eV": null}, {"charges": "0/-1", "above_valence_band_eV": 0.91, "below_conduction_band_eV": 3.08, "kind": "hole localised at the defect"}], "formation_energy_with_fermi_level_at_valence_band_top_eV": {"+1": 0.43, "0": 0.95, "-1": 1.86}, "formation_energy_with_fermi_level_in_mid_gap_eV": -0.14, "growth_for_these_energies": {"favours_the_defect": "most", "chemical_potentials_from_elements_at_0_K_eV": {"Mg": -4.85, "Y": -8.14}, "in_equilibrium_with": ["the phases into which the crystal would decompose, in its place", "O₂ gas at 1000 K and 1 bar", "solid BaO from the Materials Project", "solid BaY₂O₄ from the Materials Project", "solid MgO from the Materials Project"]}, "unpaired_electrons": {"+1": 0, "0": 1, "-1": 0}, "capture_of_a_carrier": {"charge_before": 0, "captures": "electron", "zero_phonon_line_eV": 3.08, "relaxation_energy_eV": 1.1, "mean_phonon_energy_meV": 46, "huang_rhys_factor": 23.7, "classical_barrier_to_nonradiative_capture_eV": 0.89, "emission_peak_if_radiative_eV": 1.98, "emission_width_at_300_K_eV": 0.63}}, "ground_state": {"method": "r²SCAN", "program": "our DFT code", "energy_above_hull_meV_per_atom": 48, "magnetic_order": "none"}, "notes_on_the_results": {"notes": ["Aligned by the mean electrostatic potential, HSE06's valence-band top lies 0.74 eV below r²SCAN's, and its conduction-band bottom 0.34 eV above r²SCAN's, whose gap is 2.91 eV with the supercell's settings. Unless it is said below, a deep level stays put while those edges move, so its depth changes by that edge's shift.", "The level (+1/0) isn't settled, since if the localised hole comes out too deep, it comes out too near the valence band. The crossing (+1/−1) doesn't depend on that, and lies 0.71 eV above the valence-band top. At the level (0/−1) the hole is localised on a pair of O that were 2.99 Å apart. Its energy is taken from the orbital that it empties, in the distorted cell with that orbital filled, since r²SCAN would spread it out, and moves with the valence-band top from r²SCAN to HSE06.", "At a charge of −1, it has 5 O at 2.00 to 2.15 Å, where Y had 5 O at 2.12 to 2.22 Å. At a charge of +1, it has 5 O at 2.00 to 2.15 Å, where Y had 5 O at 2.12 to 2.22 Å, and 2 O atoms have moved 0.9 to 1.1 Å off their sites, and two O have formed a bond of 1.53 Å. At a charge of 0 the defect has the localised hole. It is shared by two O, which close from 2.99 to 2.67 Å and hold 45% and 37% of its orbital.", "These energies put the crystal 48 meV per atom above its competing phases of other formulas, so it is taken as level with them, which narrows the chemical potentials' range or fixes them.", "At a charge of 0 the defect can capture an electron from the conduction-band bottom, which frees 3.08 eV. The atoms then move, by 4.0 amu^½ Å in mass-weighted distance, and give 1.10 eV to phonons, so the emission peaks at 1.98 eV. Of that relaxation, 0.44 eV is the correction for the cell's size, mostly for the ions' polarisation beyond it. The motion and its forces are only those within the cell. By the forces that set off that motion, the phonons' mean energy is 46 meV, and so the Huang–Rhys factor is 24. That makes the band 0.53 eV wide at half its height in the cold, and 0.63 eV at 300 K. The two states' parabolas cross 0.89 eV up, which is the classical barrier to capture without light. Any error in HSE06's gap passes into these energies. Stiff modes rule the phonons' mean energy, so the Huang–Rhys factor is a lower bound. In our tests in GaN, this method's emission peaks were 0.15 to 0.9 eV too low.", "By this method a hole also traps itself in the perfect crystal, by 0.44 eV, so no more than the rest of its depth binds it to the defect.", "These numbers aren't settled, and are only for information. Counted from the valence-band top, the runs put the level (+1/0) at 0.52 eV.", "O₂ is taken as no richer than at 1000 K and 1 bar, and all else is at 0 K. With the Fermi level less than 2.13 eV below the conduction-band bottom its energy is below zero, so it would form until it had pushed the Fermi level back.", "The charge 0 is stable by only 0.20 eV, which is within this method's error, so it may not be stable at all. This Mg has no valence electron left to give once the defect's charge is −1, so at +1 the further holes are on the host's atoms. Only the nearest neighbours are listed, so longer bonds may be left out. HSE06 often makes so wide a gap too narrow, by a few tenths of an eV or, in the widest, by over 2 eV, so levels may lie further from one edge or both than is given, and one just inside the true gap may be missed. The edges' error also passes into the formation energies of charged states, and of those with a shallow or localised carrier.", "The remaining notes are on the crystal's structure and ground state.", "Learned potentials relaxed some other structures of this formula and put them higher, and DFT didn't calculate them, so one may still be lower."]}, "run_times": {"this_property": ["Our DFT code, r²SCAN single point (11 atoms, 64 k-points): 3 s on 4 vCPUs (AMD EPYC 9R45).", "Our DFT code, HSE06 single point (11 atoms, 64 k-points): 11 min on 16 vCPUs (AMD EPYC).", "Our DFT code, r²SCAN single point with band energies (11 atoms, 147 k-points, bands at 4 k-points): 9 s on 4 vCPUs (AMD EPYC).", "Our DFT code, r²SCAN DFPT Γ-point phonons, permittivity and Born charges with their ground state (11 atoms, 72 k-points, further k-points of its own for the field's response): 20 s on 16 vCPUs (AMD EPYC).", "pydefect, finite-size charge corrections, 27 runs: 2 to 4 s each on 4 vCPUs (AMD EPYC), summing to 78 s.", "Its runs, timed or not, include those on the perfect crystal, and any on an element, but not those behind its hull of competing phases."]}}